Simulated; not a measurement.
{"formula": "Tl3MnCl5", "space_group": "I4/mcm", "property": "electric field gradients and quadrupole couplings", "method": {"name": "r²SCAN+U+rVV10 (U = 1.7 eV on Mn)", "program": "dft", "known_error": "In our tests on 74 crystals, none a known magnet or with a U, 83 quadrupole couplings lay typically 10% from the measured ones, but small ones can be far off, and in four salts with nearly degenerate d orbitals Fe's Mössbauer splittings were mostly 1.6 to 3 times too large."}, "notes": ["The gradients are for atoms at rest. Vzz is the tensor's principal value of largest size. A coupling is the size of eQVzz/h, for the isotope's tabulated quadrupole moment Q (Stone, IAEA, INDC(NDS)-0833, 2021). A site's number counts its element's sites in the structure's order.", "Spin–orbit coupling is left out, which can move the gradients at and beside Tl. In our tests it moved some heavy elements' by next to nothing, and Bi's in Bi₂Se₃ by over half.", "We haven't compared a gradient at Tl1 and Tl2 with measurement, so the known error doesn't cover it.", "The gradients are those of the magnetic state, whose order, uneven filling of the orbitals or slight distortion can give a site a gradient or an asymmetry that the structure's symmetry forbids. Where it makes a site's atoms differ, the largest is given. An NQR line leaves out the hyperfine field of that order, which would split it.", "The remaining notes are on the crystal's structure and ground state.", "In our tests on five chlorides and bromides, the gap in r²SCAN with a U was up to 1.5 eV too narrow.", "With spin–orbit coupling a gap in r²SCAN+U+rVV10 is usually too narrow, so it needn't be nearer the real one than the gap without.", "r²SCAN+U+rVV10 can choose the wrong magnetic order, or give one to a crystal that really has none."], "structure": {"cell": {"a": 8.175, "c": 14.925}, "sites": [["Tl", "4a", 0, 0, 0.25], ["Tl", "8h", 0.1542, 0.6542, 0], ["Mn", "4b", 0, 0.5, 0.25], ["Cl", "4c", 0, 0, 0], ["Cl", "16l", 0.161, 0.661, 0.347]], "relaxed_in": "r²SCAN+U+rVV10 (U = 1.7 eV on Mn)", "starting_structure": "a calculated one from the Alexandria database"}, "values": {"sites": {"Tl1": {"Vzz_1e21_V_per_m2": 2.1, "asymmetry": 0.0}, "Tl2": {"Vzz_1e21_V_per_m2": -9.85, "asymmetry": 0.35}, "Mn": {"Vzz_1e21_V_per_m2": -1.4, "asymmetry": 0.0, "isotope": "55Mn", "quadrupole_coupling_size_MHz": 11.2, "highest_NQR_line_MHz": 3.35}, "Cl1": {"Vzz_1e21_V_per_m2": -3.03, "asymmetry": 0.0, "Vzz_axis": "along c", "isotope": "35Cl", "quadrupole_coupling_size_MHz": 5.99, "highest_NQR_line_MHz": 3.0}, "Cl2": {"Vzz_1e21_V_per_m2": 6.74, "asymmetry": 0.15, "Vzz_axis": "towards a neighbouring Mn", "isotope": "35Cl", "quadrupole_coupling_size_MHz": 13.3, "highest_NQR_line_MHz": 6.68}}}, "ground_state": {"method": "r²SCAN+U+rVV10", "program": "dft", "energy_above_hull_meV_per_atom": 27, "magnetic_order": "antiferromagnetic"}, "notes_on_the_results": {"notes": ["By Löwdin's projections, Cl1's p orbital along the axis of Vzz holds 1.89 electrons, and the two across it 1.79 each on average; Cl2's p orbital along the axis of Vzz holds 1.79 electrons, and the two across it 1.87 each on average. These counts move charge from anions to cations, so they compare only between sites with like neighbours, and to about 0.03 electron. In our tests an imbalance of under 0.2 electron followed the gradient poorly."]}, "run_times": {"this_property": ["r²SCAN+U+rVV10 single point with electric field gradients (18 atoms, 75 k-points, spin-polarised): 41 s on 16 vCPUs (Intel Xeon).", "r²SCAN+U+rVV10 single point (18 atoms, 75 k-points, spin-polarised): 48 s on 16 vCPUs (Intel Xeon).", "Together these used 24 vCPU-minutes."]}}